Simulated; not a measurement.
{"formula": "CsCuF3", "space_group": "I4/mcm", "property": "effective masses", "method": {"name": "r²SCAN without spin–orbit coupling or phonons, as the bare bands' conductivity masses, averaged over each edge's carriers at 300 K", "program": "The DFT code and BoltzTraP2 26.3.1"}, "notes": ["A carrier's mass is the harmonic mean over directions.", "The distance to the next band is the least at one k-point, among the states within 0.1 eV of the edge.", "The moments are held in their order, which a real crystal may have lost at 300 K. Another order, even of nearly the same energy, can halve or double a heavy mass.", "The remaining notes are on the crystal's structure and ground state.", "r²SCAN can choose the wrong magnetic order, or give one to a crystal that really has none."], "caution": "Some of these results are doubtful; see the notes after them.", "values": {"electron_mass_mₑ": 3.8, "electron_masses_by_direction_mₑ": {"in the ab plane": 9.4, "along c": 1.7}, "electron_density_of_states_mass_mₑ": 5.0, "effective_density_of_conduction_states_at_300_K_per_cm3": 2.8e+20, "distance_to_the_next_conduction_band_of_its_spin_eV": 0.03, "hole_mass_mₑ": 5.0, "hole_masses_by_direction_mₑ": {"in the ab plane": 3.9, "along c": 11}, "hole_density_of_states_mass_mₑ": 5.4, "effective_density_of_valence_states_at_300_K_per_cm3": 3.1e+20, "distance_to_the_next_valence_band_of_its_spin_eV": 0.11}, "structure": {"cell": {"a": 6.445, "c": 7.874}, "sites": [["Cs", "4a", 0, 0, 0.25], ["Cu", "4d", 0, 0.5, 0], ["F", "4b", 0, 0.5, 0.25], ["F", "8h", 0.2031, 0.7031, 0]], "relaxed_in": "r²SCAN", "starting_structure": "a calculated one, made by putting other elements into a structure from the Materials Project or the Crystallography Open Database and relaxing it with the learned potential PET-OMat"}, "ground_state": {"method": "r²SCAN", "program": "dft", "energy_above_hull_meV_per_atom": 0, "magnetic_order": "antiferromagnetic"}, "notes_on_the_results": {"notes": ["HSE06 puts a band edge in another valley, so the masses may differ from these.", "The gap of these bands, 1.94 eV, is well under HSE06's, 4.91, but HSE06 can overstate the gaps of such compounds, so either may be the nearer.", "The magnetic cell is twice as large as the crystal's primitive cell. That folds the bands, so the next band can be the same one, brought from another wavevector.", "The remaining notes are on the crystal's structure and ground state.", "Without a U, the gap in r²SCAN of a compound with moments on an open d shell can be several times too narrow."], "on_the_method": {"known_error": "We have no test on magnets or on bands as narrow as its electrons' and holes', whose masses depend strongly on the functional, and whose real carriers often hop as small polarons."}}, "run_times": {"this_property": ["r²SCAN single point with band energies, 6 runs (20 atoms, 108 k-points, spin-polarised): from 12 s (bands at 30 k-points) to 83 s (bands at 320 k-points) on 16 vCPUs (Intel Xeon), summing to 4.1 min.", "BoltzTraP2, band interpolation and Boltzmann transport (20 atoms, 16 bands, 205 irreducible k-points): 6 s on 4 vCPUs (Intel Xeon).", "Together these used 65 vCPU-minutes."]}}